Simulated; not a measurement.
{"formula": "C12H16Cl2CuN4O2", "space_group": "P-1", "property": "electric field gradients and quadrupole couplings", "method": {"name": "r²SCAN+rVV10", "program": "dft", "known_error": "In our tests on 74 crystals, none a known magnet or with a U, 83 quadrupole couplings lay typically 10% from the measured ones, but small ones can be far off, and in four salts with nearly degenerate d orbitals Fe's Mössbauer splittings were mostly 1.6 to 3 times too large."}, "notes": ["The gradients are for atoms at rest. Vzz is the tensor's principal value of largest size. A coupling is the size of eQVzz/h, for the isotope's tabulated quadrupole moment Q (Stone, IAEA, INDC(NDS)-0833, 2021). A site's number counts its element's sites in the structure's order.", "The gradients are those of the magnetic state, whose order, uneven filling of the orbitals or slight distortion can give a site a gradient or an asymmetry that the structure's symmetry forbids. Where it makes a site's atoms differ, the largest is given. An NQR line leaves out the hyperfine field of that order, which would split it.", "Our tests had no ²H, and no ¹⁴N in a molecule. Where water or a CH₃, NH₃ or NH₄ group turns, a measured coupling is an average, and can be far smaller.", "The remaining notes are on the crystal's structure and ground state.", "r²SCAN binds monovalent Cu in halides too weakly against divalent Cu and the metal, by 0.3 to 0.5 eV for each Cu atom in our tests against measurement. So it makes the real CuCl, CuBr and CuI unstable, and halides with less Cu too stable.", "Without a U, the gap in r²SCAN+rVV10 of a compound with moments on an open d shell can be several times too narrow.", "r²SCAN+rVV10 can choose the wrong magnetic order, or give one to a crystal that really has none."], "caution": "Some of these results are doubtful; see the notes after them.", "values": {"sites": {"N1": {"Vzz_1e21_V_per_m2": -6.47, "asymmetry": 0.45, "isotope": "14N", "quadrupole_coupling_size_MHz": 3.2, "highest_NQR_line_MHz": 2.76}, "N2": {"Vzz_1e21_V_per_m2": -9.41, "asymmetry": 0.22, "isotope": "14N", "quadrupole_coupling_size_MHz": 4.65, "highest_NQR_line_MHz": 3.74}, "H1": {"Vzz_1e21_V_per_m2": 2.69, "asymmetry": 0.08, "isotope": "2H", "quadrupole_coupling_size_MHz": 0.186, "highest_NQR_line_MHz": 0.143}, "H2": {"Vzz_1e21_V_per_m2": 2.7, "asymmetry": 0.08, "isotope": "2H", "quadrupole_coupling_size_MHz": 0.187, "highest_NQR_line_MHz": 0.144}, "H3": {"Vzz_1e21_V_per_m2": 2.77, "asymmetry": 0.09, "isotope": "2H", "quadrupole_coupling_size_MHz": 0.192, "highest_NQR_line_MHz": 0.148}, "H4": {"Vzz_1e21_V_per_m2": 2.82, "asymmetry": 0.09, "isotope": "2H", "quadrupole_coupling_size_MHz": 0.195, "highest_NQR_line_MHz": 0.151}, "H5": {"Vzz_1e21_V_per_m2": 2.86, "asymmetry": 0.03, "isotope": "2H", "quadrupole_coupling_size_MHz": 0.197, "highest_NQR_line_MHz": 0.15}, "H6": {"Vzz_1e21_V_per_m2": 2.8, "asymmetry": 0.02, "isotope": "2H", "quadrupole_coupling_size_MHz": 0.193, "highest_NQR_line_MHz": 0.146}, "H7": {"Vzz_1e21_V_per_m2": 2.77, "asymmetry": 0.03, "isotope": "2H", "quadrupole_coupling_size_MHz": 0.191, "highest_NQR_line_MHz": 0.145}, "H8": {"Vzz_1e21_V_per_m2": 2.65, "asymmetry": 0.09, "isotope": "2H", "quadrupole_coupling_size_MHz": 0.183, "highest_NQR_line_MHz": 0.141}, "Cu": {"Vzz_1e21_V_per_m2": -9.86, "asymmetry": 0.14, "Vzz_axis": "at 89° to its shortest bond (to N)", "isotope": "63Cu", "quadrupole_coupling_size_MHz": 52.4, "highest_NQR_line_MHz": 26.3}, "C1": {"Vzz_1e21_V_per_m2": 3.17, "asymmetry": 0.8}, "C2": {"Vzz_1e21_V_per_m2": -2.67, "asymmetry": 0.65}, "C3": {"Vzz_1e21_V_per_m2": 2.38, "asymmetry": 0.98}, "C4": {"Vzz_1e21_V_per_m2": -2.58, "asymmetry": 0.35}, "C5": {"Vzz_1e21_V_per_m2": 5.03, "asymmetry": 0.04}, "C6": {"Vzz_1e21_V_per_m2": 0.8, "asymmetry": 0.26}, "O": {"Vzz_1e21_V_per_m2": 16.3, "asymmetry": 0.57, "isotope": "17O", "quadrupole_coupling_size_MHz": 10.1, "highest_NQR_line_MHz": 2.87}, "Cl": {"Vzz_1e21_V_per_m2": 12.1, "asymmetry": 0.42, "isotope": "35Cl", "quadrupole_coupling_size_MHz": 23.9, "highest_NQR_line_MHz": 12.3}}}, "structure": {"cell": {"a": 3.726, "b": 7.878, "c": 12.184, "alpha": 89.2, "beta": 85.2, "gamma": 86.1}, "sites": [["N", "2i", 0.0066, 0.1667, 0.8741], ["N", "2i", 0.0591, 0.6016, 0.2979], ["H", "2i", 0.0926, 0.5771, 0.8102], ["H", "2i", 0.0798, 0.6266, 0.5101], ["H", "2i", 0.1389, 1.015, 0.2315], ["H", "2i", 0.1504, 0.3671, 0.966], ["H", "2i", 0.2131, 0.8755, 0.6193], ["H", "2i", 0.3459, 0.1281, 0.4456], ["H", "2i", 0.5247, 0.7017, 0.6428], ["H", "2i", 0.4736, 0.3879, 0.5527], ["Cu", "1a", 0, 0, 0], ["C", "2i", 0.0392, 0.4447, 0.8001], ["C", "2i", 0.0717, 0.331, 0.8867], ["C", "2i", 0.0835, 0.8831, 0.2225], ["C", "2i", 0.1181, 0.7641, 0.3086], ["C", "2i", 0.3131, 0.699, 0.4856], ["C", "2i", 0.4337, 0.793, 0.581], ["O", "2i", 0.2177, 0.8237, 0.4026], ["Cl", "2i", 0.4279, 0.8233, 0.905]], "relaxed_in": "r²SCAN+rVV10", "starting_structure": "a measured one from the Crystallography Open Database"}, "ground_state": {"method": "r²SCAN+rVV10", "program": "dft", "energy_above_hull_meV_per_atom": 253, "magnetic_order": "antiferromagnetic"}, "notes_on_the_results": {"notes": ["By Löwdin's projections, Cu's d orbitals hold 9.38 electrons, and dxy + dx²−y² − (dxz + dyz)/2 − dz² is −0.54, with z along the axis of Vzz. These counts move charge from anions to cations, so they compare only between sites with like neighbours, and to about 0.03 electron. A positive imbalance makes Vzz more positive, but uneven p orbitals, which aren't counted, often outweigh it.", "Where the asymmetry is near 1, Vzz's sign and axis say little."]}, "run_times": {"this_property": ["r²SCAN+rVV10 single point with electric field gradients (74 atoms, 72 k-points, spin-polarised): 99 s on 16 vCPUs (AMD EPYC).", "r²SCAN+rVV10 single point (74 atoms, 72 k-points, spin-polarised): 2.0 min on 16 vCPUs (AMD EPYC).", "Together these used 59 vCPU-minutes."]}}